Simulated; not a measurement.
{"formula": "Ca2NbMoO6", "space_group": "C2/m", "property": "band gap and magnetic moments under pressure", "method": {"name": "r²SCAN+U (U = 2.7 eV on Mo), from cells of slightly less and more volume with the shape and atoms relaxed, at 0 K", "program": "dft", "known_error": "In our tests of r²SCAN on nine mostly stiff crystals without moments, the gap's dE/d ln V was on average 1.0 eV from the measured one and its dE/dP 7 meV per GPa, though a soft crystal's error per GPa can be many times that, and those tests say nothing of a magnet's slopes."}, "notes": ["The remaining notes are on the crystal's structure and ground state.", "A non-collinear magnetic order, of which none was calculated, may be lower.", "The gap in r²SCAN+U may be too narrow, but a U on Mo or W can also open a gap in a crystal that is really a metal.", "r²SCAN+U can choose the wrong magnetic order, or give one to a crystal that really has none."], "values": {"gap_slope_with_pressure_meV_per_GPa": -13.6, "gap_slope_with_log_volume_eV": 2.37, "least_direct_gap_slope_with_log_volume_eV": 1.6, "log_moment_slope_with_log_volume": 0.22, "hydrostatic_bulk_modulus_GPa": 173}, "structure": {"cell": {"a": 9.619, "b": 5.617, "c": 5.599, "beta": 125.11}, "sites": [["Ca", "4i", 0.2505, 0, 0.772], ["Nb", "2a", 0, 0, 0], ["Mo", "2d", 0, 0.5, 0.5], ["O", "4i", 0.2403, 0, 0.3474], ["O", "8j", 0.0598, 0.2451, 0.8186]], "relaxed_in": "r²SCAN+U (U = 2.7 eV on Mo)", "starting_structure": "a calculated one from the Alexandria database"}, "ground_state": {"method": "r²SCAN+U", "program": "dft", "energy_above_hull_meV_per_atom": 0, "band_gap_eV": 1.94, "magnetic_order": "antiferromagnetic"}, "notes_on_the_results": {"notes": ["With 2% less and more volume (steps of 0.02 in ln V), and the shape and atoms relaxed, in the same magnetic order, the pressure changes by +3.62 and −3.32 GPa, which is a bulk modulus of 173 GPa. Each 1% of volume changes a by 0.33%, b by 0.40% and c by 0.23%, and the angles too.", "The r²SCAN+U gap changes by −47 meV when squeezed and by +47 meV when stretched, so dE/d ln V is 2.37 eV and dE/dP is −13.6 meV per GPa.", "The least direct gap changes by −32 meV when squeezed and by +32 meV when stretched, so its dE/d ln V is 1.60 eV and its dE/dP is −9.2 meV per GPa.", "The integral of the spin density's size, which is 0.30 μB per atom, changes by −0.44% when squeezed and by +0.43% when stretched, so d ln m/d ln V is 0.22."]}, "run_times": {"this_property": ["r²SCAN+U relaxation in a fixed cell, 9 runs (20 atoms, 150 k-points, spin-polarised): from 32 s (1 step) to 68 s (4 steps) on 16 vCPUs (AMD EPYC), summing to 7.4 min.", "r²SCAN+U single point with band energies, 3 runs (20 atoms, 150 k-points, spin-polarised): from 22 s to 34 s (both of those: bands at 62 k-points) on 16 vCPUs (AMD EPYC), summing to 87 s.", "Together these used 2.4 vCPU-hours."]}}